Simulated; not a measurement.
{"formula": "CoC4N2H4Cl2", "space_group": "Cmmm", "property": "electric field gradients and quadrupole couplings", "method": {"name": "r²SCAN+rVV10", "program": "dft", "known_error": "In our tests on 74 crystals, none a known magnet or with a U, 83 quadrupole couplings lay typically 10% from the measured ones, but small ones can be far off, and in four salts with nearly degenerate d orbitals Fe's Mössbauer splittings were mostly 1.6 to 3 times too large."}, "notes": ["The gradients are for atoms at rest. Vzz is the tensor's principal value of largest size. A coupling is the size of eQVzz/h, for the isotope's tabulated quadrupole moment Q (Stone, IAEA, INDC(NDS)-0833, 2021).", "The gradients are those of the magnetic state, whose order, uneven filling of the orbitals or slight distortion can give a site a gradient or an asymmetry that the structure's symmetry forbids. Where it makes a site's atoms differ, the largest is given. An NQR line leaves out the hyperfine field of that order, which would split it.", "Our tests had no ²H, and no ¹⁴N in a molecule. Where water or a CH₃, NH₃ or NH₄ group turns, a measured coupling is an average, and can be far smaller.", "The remaining notes are on the crystal's structure and ground state.", "Without a U, the gap in r²SCAN+rVV10 of a compound with moments on an open d shell can be several times too narrow.", "r²SCAN+rVV10 can choose the wrong magnetic order, or give one to a crystal that really has none."], "caution": "Some of these results are doubtful; see the notes after them.", "structure": {"cell": {"a": 6.994, "b": 12.016, "c": 3.491}, "sites": [["Co", "2a", 0, 0, 0], ["C", "8p", 0.0989, 0.4051, 0], ["N", "4g", 0.3011, 0, 0], ["H", "8p", 0.178, 0.328, 0], ["Cl", "4j", 0, 0.1422, 0.5]], "relaxed_in": "r²SCAN+rVV10", "starting_structure": "a measured one from the Crystallography Open Database"}, "values": {"sites": {"Co": {"Vzz_1e21_V_per_m2": 11.1, "asymmetry": 0.95, "isotope": "59Co", "quadrupole_coupling_size_MHz": 113, "highest_NQR_line_MHz": 21.8}, "C": {"Vzz_1e21_V_per_m2": 3.06, "asymmetry": 0.88}, "N": {"Vzz_1e21_V_per_m2": -7.46, "asymmetry": 0.44, "isotope": "14N", "quadrupole_coupling_size_MHz": 3.69, "highest_NQR_line_MHz": 3.18}, "H": {"Vzz_1e21_V_per_m2": 2.89, "asymmetry": 0.07, "isotope": "2H", "quadrupole_coupling_size_MHz": 0.199, "highest_NQR_line_MHz": 0.153}, "Cl": {"Vzz_1e21_V_per_m2": -7.78, "asymmetry": 0.13, "Vzz_axis": "along a", "isotope": "35Cl", "quadrupole_coupling_size_MHz": 15.4, "highest_NQR_line_MHz": 7.71}}}, "ground_state": {"method": "r²SCAN+rVV10", "program": "dft", "energy_above_hull_meV_per_atom": 182, "magnetic_order": "antiferromagnetic"}, "notes_on_the_results": {"notes": ["By Löwdin's projections, Cl's p orbital along the axis of Vzz holds 1.95 electrons, and the two across it 1.84 each on average. These counts move charge from anions to cations, so they compare only between sites with like neighbours, and to about 0.03 electron. In our tests an imbalance of under 0.2 electron followed the gradient poorly.", "Where the asymmetry is near 1, Vzz's sign and axis say little.", "The remaining notes are on the crystal's structure and ground state.", "In its magnetic order, a distortion strains the crystal by up to 0.4% and shifts atoms by up to 0.02 Å, which is averaged out in the structure that is given."]}, "run_times": {"this_property": ["r²SCAN+rVV10 single point with electric field gradients (26 atoms, 128 k-points, spin-polarised): 25 s on 16 vCPUs (AMD EPYC).", "r²SCAN+rVV10 single point (26 atoms, 128 k-points, spin-polarised): 28 s on 16 vCPUs (AMD EPYC).", "Together these used 14 vCPU-minutes."]}}